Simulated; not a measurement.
{"property": "migration barrier, by several methods", "host": "BN", "host_structure": "zinc-blende", "defect": "interstitial Ag", "charge": 0, "unpaired_electrons": 1, "definition": "The highest point of the lowest path that was found on which the guest can travel without end in at least one direction, counted from the defect's lowest form (a form is a relaxed local minimum), at a fixed charge and spin. As for diffusion in equilibrium, the path needn't pass through that form, though a guest that starts there has to get out of it first. The guest may take a host atom's site while that atom stays beside it (within 3.3 Å for the lowest form, unless the path has a lower one, and about 4.7 Å on the way, or 0.3 Å more in the larger cell). It leaves out the energy to form the defect, and any trapping at others. That path is r²SCAN's, for travel in all three dimensions. A rough first look in r²SCAN tried the charges +2, +1 and 0. This one was taken as the lowest of those over part of the gap. It needn't be the stable one at a given Fermi level.", "in_every_method": "The structures are r²SCAN's, in fixed supercells on the host's r²SCAN lattice, and the other methods' values are at those. A method shares the doubts of those that it builds on. There is no zero-point, thermal or spin–orbit term, and the two functionals have no added dispersion term. The number of unpaired electrons is held.", "check_against_measurements": "Only the two functionals were set against measurements of anything like this defect. The search can miss a lower form or path, which no later method would mend, and a measured barrier can include trapping or be along a harder direction.", "methods": [{"method": "r²SCAN", "program": "dft", "how": "Plane-wave PAW DFT, on the host's r²SCAN lattice, with the supercell fixed and all atoms free. Forms were relaxed from many starts and joined by climbing-image elastic bands, in r²SCAN at 420 eV, in 128 sites with one mean-value k-point. The search then went on from its low forms and hops in 432 sites with the Γ point. In all it took 147 relaxations and 127 bands in r²SCAN. r²SCAN's barrier is from single points on the deciding structures, at 520 eV with one mean-value k-point. Those runs were made earlier, and aren't among the times below.", "known_error": "It missed 10 loosely measured barriers of interstitials, most in nitrides, by 0.43 eV on average (at worst 1.15 too low).", "barrier_eV": 2.86}, {"method": "HSE06", "program": "dft", "how": "r²SCAN's value, plus the change from r²SCAN to HSE06 in self-consistent single points, in 128 sites at 520 eV with one mean-value k-point.", "known_error": "With its own structures it did about as well as r²SCAN on those.", "barrier_eV": 2.79}, {"method": "RPA+ on r²SCAN's orbitals", "program": "dft", "how": "r²SCAN's value, plus the change from r²SCAN to exact exchange with random-phase correlation and a local short-range correction, evaluated once on r²SCAN's orbitals. That is for the whole cell of 128 sites at 500 eV, without the cores' correlation, at the one k-point (½, ½, 0).", "known_error": "It wasn't checked on this sort of defect, and was no nearer than r²SCAN to other guests' measured barriers. Another k-point moved its change by up to 0.24 eV in a test with a small gap, and by 0.03 or less in four others.", "doubts": ["Some of these results are doubtful; see the notes after them."], "barrier_eV": 2.8, "each_run_with_its_scf": ["18.5 minutes on 32 vCPUs, with 27 GiB", "20.1 minutes on 32 vCPUs, with 27 GiB"], "notes_on_the_results": {"doubts": ["The program warned of lost_moment, as given below."]}}, {"method": "RPA+ on HSE06's orbitals", "program": "dft", "how": "HSE06's value, plus the change from HSE06 to exact exchange with random-phase correlation and a local short-range correction, evaluated once on HSE06's orbitals. That is for the whole cell of 128 sites at 500 eV, without the cores' correlation, at the one k-point (½, ½, 0).", "known_error": "It wasn't checked on this sort of defect, and was no nearer than r²SCAN to other guests' measured barriers. Other k-points moved its change by up to 0.05 eV in five hops in Si and Ge.", "doubts": ["Some of these results are doubtful; see the notes after them."], "barrier_eV": 2.78, "each_run_with_its_scf": ["26.2 minutes on 32 vCPUs, with 34 GiB", "29.2 minutes on 32 vCPUs, with 34 GiB"], "notes_on_the_results": {"doubts": ["The program warned of lost_moment, as given below."]}}, {"method": "CCSD(T) embedded in RPA+", "program": "dft", "how": "The value in RPA+ on HSE06's orbitals, plus the change when coupled cluster with singles, doubles and perturbative triples replaces it for a region around the defect, in the same cell and at the same k-point. It keeps about 8 to 11 virtual natural orbitals for each occupied one, with an MP2 correction for more. The rest of the crystal stays in RPA+.", "known_error": "It wasn't checked on this sort of defect, and was no nearer than r²SCAN to other guests' measured barriers. A larger region or more virtual orbitals moved it by up to 0.03 eV in five simple closed-shell hops.", "why_null": "It wasn't run, since a region of whole shells, with all the nearest neighbours of the atoms that change, would have over about 33 occupied orbitals, the limit that was set for these machines' memory.", "barrier_eV": null}], "warnings_in_those_runs": {"lost_moment": "An atom or the cell lost its initial magnetic moment."}, "structures": {"about": "r²SCAN's places in the smaller cell, in Å, of the atoms near the change, at the minimum and then at the saddle, where like atoms are paired by nearness. The saddle needn't lie beside the minimum, so the arrows needn't show a single hop, and an atom's periodic image may be nearer to the guest than the place that is shown.", "unit_cell_ang": [[3.61, 0.0, 0.0], [0.0, 3.61, 0.0], [0.0, 0.0, 3.61]], "supercell_ang": [[0.0, 7.219, 7.219], [7.219, 0.0, 7.219], [7.219, 7.219, 0.0]], "atoms": ["Ag 0.00 0.00 0.00 → -1.08 -0.68 0.18", "B -0.70 1.72 1.71 → 0.07 1.75 1.70", "B 0.74 1.36 1.34 → 0.57 0.25 0.14", "N -1.42 0.92 0.90 → -0.89 1.07 0.88", "N -1.03 2.65 2.64 → -0.86 2.59 2.57", "N 1.14 0.95 -1.26 → 1.00 0.80 -1.12", "N 1.11 2.60 0.67 → 0.97 2.62 0.76", "N 1.10 0.68 2.59 → 0.96 0.77 2.58", "N 1.15 -1.26 0.94 → 1.07 -1.07 0.79", "N -1.01 -1.19 -1.20 → -0.99 -1.39 -1.52", "B -1.79 -1.98 -0.19 → -1.63 -2.33 -0.54", "B 1.97 1.69 -0.28 → 1.86 1.68 -0.13", "B -1.94 -0.20 1.71 → -1.95 -0.11 1.87", "N -2.72 -1.08 0.74 → -2.89 -0.93 0.93", "B 1.97 -0.27 1.68 → 1.89 -0.13 1.68", "B -1.86 3.53 1.63 → -1.78 3.47 1.65", "B -1.86 1.64 3.52 → -1.78 1.68 3.47", "N 2.81 0.73 0.73 → 2.80 0.76 0.75", "B 0.08 -1.99 1.67 → 0.06 -1.97 1.65", "B -1.94 1.72 -0.21 → -1.78 1.74 -0.14", "N -0.86 -2.86 0.74 → -0.84 -2.95 0.68", "B 0.03 3.47 3.46 → 0.05 3.43 3.42", "B -1.79 -0.18 -1.99 → -1.79 -0.24 -2.08", "B 1.90 3.48 1.64 → 1.86 3.48 1.64", "B 1.90 1.65 3.47 → 1.86 1.65 3.46", "N -0.87 -1.04 2.54 → -0.89 -1.04 2.59", "N -2.72 0.75 -1.09 → -2.67 0.74 -1.05", "N -2.77 2.63 0.72 → -2.71 2.59 0.75", "N -2.77 0.73 2.62 → -2.74 0.82 2.64", "B 1.86 -0.12 -1.99 → 1.84 -0.16 -1.98", "B 0.05 3.45 -0.17 → 0.05 3.48 -0.16", "B 0.04 -0.16 3.44 → 0.04 -0.14 3.47", "B 1.87 -1.98 -0.13 → 1.87 -1.97 -0.17", "B 0.08 1.68 -2.00 → 0.02 1.65 -1.97", "B -3.60 -0.16 -0.17 → -3.63 -0.13 -0.11", "N 2.77 2.56 2.55 → 2.76 2.56 2.55", "B 0.00 -1.96 -1.97 → 0.10 -2.05 -2.11", "N -0.87 4.34 0.75 → -0.87 4.36 0.74", "N -0.87 0.75 4.34 → -0.87 0.75 4.35", "N 2.75 -1.05 -1.06 → 2.75 -1.05 -1.07", "N -0.87 2.55 -1.05 → -0.86 2.58 -1.07", "N 0.93 4.34 2.54 → 0.95 4.36 2.54", "N 0.93 2.54 4.33 → 0.96 2.55 4.34", "B -3.63 1.67 1.66 → -3.61 1.69 1.65", "B 3.68 1.65 1.64 → 3.67 1.66 1.65", "N -0.86 0.75 -2.87 → -0.87 0.73 -2.88", "N -2.68 -2.88 -1.06 → -2.75 -2.95 -1.13", "B 3.67 -0.16 -0.18 → 3.66 -0.15 -0.16", "N 0.93 -2.86 -1.06 → 0.96 -2.88 -1.09", "N 0.93 -1.05 -2.86 → 0.96 -1.07 -2.90", "B -3.59 -1.97 1.65 → -3.62 -1.95 1.68"]}, "run_times": ["r²SCAN single point, in the DFT code, 2 runs (129 atoms): 13 to 14 s each on 16 vCPUs (AMD EPYC).", "HSE06 single point, in the DFT code, 2 runs (129 atoms): 61 to 66 s each on 16 vCPUs (AMD EPYC).", "RPA+ single point on r²SCAN's orbitals, in the DFT code, 2 runs (129 atoms): 1,109 to 1,210 s each on 32 vCPUs (AMD EPYC).", "RPA+ single point on HSE06's orbitals, in the DFT code, 2 runs (129 atoms): 1,577 to 1,752 s each on 32 vCPUs (AMD EPYC)."]}